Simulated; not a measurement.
{"series": "Ions by the loss of NHMe from MCl(NHMe), in the gas", "what_changes": "the central atom, M", "about": "These values are gathered from the members' own records, and the series may have further members that aren't given here. A pair of members is compared in the methods that have both. The methods disagree on it if two put it in opposite orders, each by more than any stated margin, and it's otherwise too close to tell if one is within that margin. Signs are counted likewise. A percentage is null where the mean size is within the margin. Agreement between methods doesn't show that they're right.", "quantities": [{"quantity": "the threshold at 0 K of dissociative attachment, with the electron on what is lost, in eV", "methods_and_checks": ["A threshold is the least energy that an electron has to bring for the parts at rest, with no barrier or resonance calculated, and a negative one means that the step gives out energy. Single points in PySCF, in a triple-zeta basis with diffuse functions (quadruple zeta for CCSD(T)), on ωB97X-D3(BJ) structures, with a shared spin–orbit shift and, unless the value is vertical, zero-point energy. A member may never have been made. Each ion has the lowest form that any start reached. Other isomers weren't searched for, and may lie lower. Thresholds of attachment aren't checked against measurements."], "members": [{"member": "e⁻ + MgCl(NHMe) → MgCl + NHMe⁻", "ωB97M-V": 2.79, "PBE0-D3(BJ)": 2.63, "r²SCAN-D4": 2.59, "B2GP-PLYP-D3(BJ)": 2.73, "CCSD(T)": 2.77}, {"member": "e⁻ + AlCl(NHMe) → AlCl + NHMe⁻", "ωB97M-V": 1.58, "PBE0-D3(BJ)": 1.92, "r²SCAN-D4": 2.05, "B2GP-PLYP-D3(BJ)": 1.85, "CCSD(T)": 1.74}, {"member": "e⁻ + SiCl(NHMe) → SiCl + NHMe⁻", "ωB97M-V": 3.95, "PBE0-D3(BJ)": 3.88, "r²SCAN-D4": 3.82, "B2GP-PLYP-D3(BJ)": 3.91, "CCSD(T)": 3.87}, {"member": "e⁻ + SeCl(NHMe) → SeCl + NHMe⁻", "ωB97M-V": 2.07, "PBE0-D3(BJ)": 2.18, "r²SCAN-D4": 2.11, "B2GP-PLYP-D3(BJ)": 2.12, "CCSD(T)": 2.08}, {"member": "e⁻ + TeCl(NHMe) → TeCl + NHMe⁻", "ωB97M-V": 1.75, "PBE0-D3(BJ)": 1.86, "r²SCAN-D4": 1.77, "B2GP-PLYP-D3(BJ)": 1.82, "CCSD(T)": 1.78}], "agreement": {"margin": 0.05, "all methods": {"on_each_member's_sign": {"agree": 5, "disagree": 0}, "on_each_pair's_order": {"agree": 9, "disagree": 1}}, "PBE0-D3(BJ) against ωB97M-V": {"on_each_member's_sign": {"agree": 5, "disagree": 0}, "on_each_pair's_order": {"agree": 9, "disagree": 1}, "mean_difference": 0.066, "mean_absolute_difference_as_percent_of_the_mean_size": 6.5, "mean_absolute_difference_in_changes_between_members_as_percent_of_their_mean_size": 20.4}, "r²SCAN-D4 against ωB97M-V": {"on_each_member's_sign": {"agree": 5, "disagree": 0}, "on_each_pair's_order": {"agree": 9, "disagree": 1}, "mean_difference": 0.04, "mean_absolute_difference_as_percent_of_the_mean_size": 7.1, "mean_absolute_difference_in_changes_between_members_as_percent_of_their_mean_size": 26.1}, "B2GP-PLYP-D3(BJ) against ωB97M-V": {"on_each_member's_sign": {"agree": 5, "disagree": 0}, "on_each_pair's_order": {"agree": 9, "disagree": 0, "too_close_to_tell": 1}, "mean_difference": 0.058, "mean_absolute_difference_as_percent_of_the_mean_size": 4.0, "mean_absolute_difference_in_changes_between_members_as_percent_of_their_mean_size": 13.3}, "CCSD(T) against ωB97M-V": {"on_each_member's_sign": {"agree": 5, "disagree": 0}, "on_each_pair's_order": {"agree": 9, "disagree": 0, "too_close_to_tell": 1}, "mean_difference": 0.02, "mean_absolute_difference_as_percent_of_the_mean_size": 2.5, "mean_absolute_difference_in_changes_between_members_as_percent_of_their_mean_size": 9.2}}}, {"quantity": "the threshold at 0 K of dissociative ionisation, in eV", "methods_and_checks": ["A threshold is the least energy that an electron has to bring for the parts at rest, with no barrier or resonance calculated, and a negative one means that the step gives out energy. Single points in PySCF, in a triple-zeta basis with diffuse functions (quadruple zeta for CCSD(T)), on ωB97X-D3(BJ) structures, with a shared spin–orbit shift and, unless the value is vertical, zero-point energy. A member may never have been made. Each ion has the lowest form that any start reached. Other isomers weren't searched for, and may lie lower. The check that follows covers only the members that are marked as within it. On 16 measured thresholds of dissociative ionisation (of halomethanes, three hydrides and three carbonyls), ωB97M-V is off by a mean of 0.25 eV (2.1%), which passes the limit of 3% that was set beforehand, as do its trends."], "members": [{"member": "e⁻ + MgCl(NHMe) → MgCl⁺ + NHMe + 2 e⁻", "ωB97M-V": 10.8, "PBE0-D3(BJ)": 10.73, "r²SCAN-D4": 10.63, "B2GP-PLYP-D3(BJ)": 10.85, "CCSD(T)": 10.91}, {"member": "e⁻ + AlCl(NHMe) → AlCl⁺ + NHMe + 2 e⁻", "ωB97M-V": 11.26, "PBE0-D3(BJ)": 11.33, "r²SCAN-D4": 11.28, "B2GP-PLYP-D3(BJ)": 11.34, "CCSD(T)": 11.43}, {"member": "e⁻ + SiCl(NHMe) → SiCl⁺ + NHMe + 2 e⁻", "ωB97M-V": 11.46, "PBE0-D3(BJ)": 11.59, "r²SCAN-D4": 11.55, "B2GP-PLYP-D3(BJ)": 11.55, "CCSD(T)": 11.61}, {"member": "e⁻ + SeCl(NHMe) → SeCl⁺ + NHMe + 2 e⁻", "ωB97M-V": 11.79, "PBE0-D3(BJ)": 11.73, "r²SCAN-D4": 11.6, "B2GP-PLYP-D3(BJ)": 11.76, "CCSD(T)": 11.85}, {"member": "e⁻ + TeCl(NHMe) → TeCl⁺ + NHMe + 2 e⁻", "ωB97M-V": 11.03, "PBE0-D3(BJ)": 10.96, "r²SCAN-D4": 10.8, "B2GP-PLYP-D3(BJ)": 10.99, "CCSD(T)": 11.06}], "agreement": {"margin": 0.05, "all methods": {"on_each_member's_sign": {"agree": 5, "disagree": 0}, "on_each_pair's_order": {"agree": 9, "disagree": 0, "too_close_to_tell": 1}}, "PBE0-D3(BJ) against ωB97M-V": {"on_each_member's_sign": {"agree": 5, "disagree": 0}, "on_each_pair's_order": {"agree": 10, "disagree": 0}, "mean_difference": 0.0, "mean_absolute_difference_as_percent_of_the_mean_size": 0.7, "mean_absolute_difference_in_changes_between_members_as_percent_of_their_mean_size": 22.4}, "r²SCAN-D4 against ωB97M-V": {"on_each_member's_sign": {"agree": 5, "disagree": 0}, "on_each_pair's_order": {"agree": 9, "disagree": 0, "too_close_to_tell": 1}, "mean_difference": -0.096, "mean_absolute_difference_as_percent_of_the_mean_size": 1.2, "mean_absolute_difference_in_changes_between_members_as_percent_of_their_mean_size": 35.3}, "B2GP-PLYP-D3(BJ) against ωB97M-V": {"on_each_member's_sign": {"agree": 5, "disagree": 0}, "on_each_pair's_order": {"agree": 10, "disagree": 0}, "mean_difference": 0.03, "mean_absolute_difference_as_percent_of_the_mean_size": 0.5, "mean_absolute_difference_in_changes_between_members_as_percent_of_their_mean_size": 15.4}, "CCSD(T) against ωB97M-V": {"on_each_member's_sign": {"agree": 5, "disagree": 0}, "on_each_pair's_order": {"agree": 10, "disagree": 0}, "mean_difference": 0.104, "mean_absolute_difference_as_percent_of_the_mean_size": 0.9, "mean_absolute_difference_in_changes_between_members_as_percent_of_their_mean_size": 15.4}}}, {"quantity": "the threshold at 0 K of dissociative attachment, with the electron on what remains, in eV", "methods_and_checks": ["A threshold is the least energy that an electron has to bring for the parts at rest, with no barrier or resonance calculated, and a negative one means that the step gives out energy. Single points in PySCF, in a triple-zeta basis with diffuse functions (quadruple zeta for CCSD(T)), on ωB97X-D3(BJ) structures, with a shared spin–orbit shift and, unless the value is vertical, zero-point energy. A member may never have been made. Each ion has the lowest form that any start reached. Other isomers weren't searched for, and may lie lower. Thresholds of attachment aren't checked against measurements."], "members": [{"member": "e⁻ + MgCl(NHMe) → MgCl⁻ + NHMe", "ωB97M-V": 1.55, "PBE0-D3(BJ)": 1.4, "r²SCAN-D4": 1.46, "B2GP-PLYP-D3(BJ)": 1.61, "CCSD(T)": 1.62}, {"member": "e⁻ + AlCl(NHMe) → AlCl⁻ + NHMe", "ωB97M-V": 1.96, "PBE0-D3(BJ)": 1.92, "r²SCAN-D4": 1.98, "B2GP-PLYP-D3(BJ)": 2.12, "CCSD(T)": 2.04}, {"member": "e⁻ + SiCl(NHMe) → SiCl⁻ + NHMe", "ωB97M-V": 3.23, "PBE0-D3(BJ)": 2.84, "r²SCAN-D4": 2.7, "B2GP-PLYP-D3(BJ)": 3.11, "CCSD(T)": 3.08}, {"member": "e⁻ + SeCl(NHMe) → SeCl⁻ + NHMe", "ωB97M-V": 0.06, "PBE0-D3(BJ)": 0.11, "r²SCAN-D4": 0.03, "B2GP-PLYP-D3(BJ)": 0.11, "CCSD(T)": 0.08}, {"member": "e⁻ + TeCl(NHMe) → TeCl⁻ + NHMe", "ωB97M-V": -0.16, "PBE0-D3(BJ)": -0.13, "r²SCAN-D4": -0.22, "B2GP-PLYP-D3(BJ)": -0.08, "CCSD(T)": -0.11}], "agreement": {"margin": 0.05, "all methods": {"on_each_member's_sign": {"agree": 4, "disagree": 0, "too_close_to_tell": 1}, "on_each_pair's_order": {"agree": 10, "disagree": 0}}, "PBE0-D3(BJ) against ωB97M-V": {"on_each_member's_sign": {"agree": 5, "disagree": 0}, "on_each_pair's_order": {"agree": 10, "disagree": 0}, "mean_difference": -0.1, "mean_absolute_difference_as_percent_of_the_mean_size": 9.5, "mean_absolute_difference_in_changes_between_members_as_percent_of_their_mean_size": 12.2}, "r²SCAN-D4 against ωB97M-V": {"on_each_member's_sign": {"agree": 4, "disagree": 0, "too_close_to_tell": 1}, "on_each_pair's_order": {"agree": 10, "disagree": 0}, "mean_difference": -0.138, "mean_absolute_difference_as_percent_of_the_mean_size": 10.5, "mean_absolute_difference_in_changes_between_members_as_percent_of_their_mean_size": 13.4}, "B2GP-PLYP-D3(BJ) against ωB97M-V": {"on_each_member's_sign": {"agree": 5, "disagree": 0}, "on_each_pair's_order": {"agree": 10, "disagree": 0}, "mean_difference": 0.046, "mean_absolute_difference_as_percent_of_the_mean_size": 6.8, "mean_absolute_difference_in_changes_between_members_as_percent_of_their_mean_size": 6.8}, "CCSD(T) against ωB97M-V": {"on_each_member's_sign": {"agree": 5, "disagree": 0}, "on_each_pair's_order": {"agree": 10, "disagree": 0}, "mean_difference": 0.014, "mean_absolute_difference_as_percent_of_the_mean_size": 5.3, "mean_absolute_difference_in_changes_between_members_as_percent_of_their_mean_size": 5.9}}}]}